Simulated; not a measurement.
{"formula": "Sc5InGa4", "space_group": "P4/mmm", "property": "electric field gradients and quadrupole couplings", "method": {"name": "r²SCAN", "program": "dft", "known_error": "In our tests on 74 crystals, none a known magnet or with a U, 83 quadrupole couplings lay typically 10% from the measured ones, but small ones can be far off, and in four salts with nearly degenerate d orbitals Fe's Mössbauer splittings were mostly 1.6 to 3 times too large."}, "notes": ["The gradients are for atoms at rest. Vzz is the tensor's principal value of largest size. A coupling is the size of eQVzz/h, for the isotope's tabulated quadrupole moment Q (Stone, IAEA, INDC(NDS)-0833, 2021). A site's number counts its element's sites in the structure's order.", "Spin–orbit coupling is left out, which can move the gradients at and beside In. In our tests it moved some heavy elements' by next to nothing, and Bi's in Bi₂Se₃ by over half.", "The gradients are those of the magnetic state, whose order, uneven filling of the orbitals or slight distortion can give a site a gradient or an asymmetry that the structure's symmetry forbids. Where it makes a site's atoms differ, the largest is given. An NQR line leaves out the hyperfine field of that order, which would split it."], "caution": "Some of these results are doubtful; see the notes after them.", "structure": {"cell": {"a": 3.328, "c": 17.512}, "sites": [["Sc", "1a", 0, 0, 0], ["Sc", "2g", 0, 0, 0.1918], ["Sc", "2g", 0, 0, 0.386], ["In", "1d", 0.5, 0.5, 0.5], ["Ga", "2h", 0.5, 0.5, 0.0957], ["Ga", "2h", 0.5, 0.5, 0.2892]], "relaxed_in": "r²SCAN", "starting_structure": "a calculated one from the Alexandria database"}, "values": {"sites": {"Sc1": {"Vzz_1e21_V_per_m2": 0.11, "asymmetry": 0.0, "isotope": "45Sc", "quadrupole_coupling_size_MHz": 0.61, "highest_NQR_line_MHz": 0.131}, "Sc2": {"Vzz_1e21_V_per_m2": 0.06, "asymmetry": 0.0, "isotope": "45Sc", "quadrupole_coupling_size_MHz": 0.329, "highest_NQR_line_MHz": 0.071}, "Sc3": {"Vzz_1e21_V_per_m2": 0.67, "asymmetry": 0.0, "isotope": "45Sc", "quadrupole_coupling_size_MHz": 3.59, "highest_NQR_line_MHz": 0.769}, "In": {"Vzz_1e21_V_per_m2": -3.23, "asymmetry": 0.0, "isotope": "115In", "quadrupole_coupling_size_MHz": 60.2, "highest_NQR_line_MHz": 10.0}, "Ga1": {"Vzz_1e21_V_per_m2": 0.06, "asymmetry": 0.0, "Vzz_axis": "along c", "isotope": "69Ga", "quadrupole_coupling_size_MHz": 0.229, "highest_NQR_line_MHz": 0.114}, "Ga2": {"Vzz_1e21_V_per_m2": -1.42, "asymmetry": 0.0, "Vzz_axis": "along c", "isotope": "69Ga", "quadrupole_coupling_size_MHz": 5.87, "highest_NQR_line_MHz": 2.93}}}, "ground_state": {"method": "r²SCAN", "program": "dft", "energy_above_hull_meV_per_atom": 53, "magnetic_order": "antiferromagnetic"}, "notes_on_the_results": {"notes": ["By Löwdin's projections, Ga1's p orbital along the axis of Vzz holds 0.83 electrons, and the two across it 0.83 each on average; Ga2's p orbital along the axis of Vzz holds 0.87 electrons, and the two across it 0.82 each on average. These counts move charge from anions to cations, so they compare only between sites with like neighbours, and to about 0.03 electron. In our tests an imbalance of under 0.2 electron followed the gradient poorly.", "At Sc1, Sc2, Sc3 and In, a coarser mesh of k-points may change the gradient by up to a quarter, or by 0.04 × 10²¹ V/m² where it is small.", "The remaining notes are on the crystal's structure and ground state.", "Only some starts reach its moments, and DFT often gives such a metal moments that the real one lacks, so this one's may not be real."]}, "run_times": {"this_property": ["r²SCAN single point with electric field gradients, 2 runs (10 atoms, spin-polarised): 91 s (968 k-points) and 2.7 min (2,028 k-points) on 16 vCPUs (AMD EPYC).", "r²SCAN single point (10 atoms, 484 k-points, spin-polarised): 48 s on 16 vCPUs (AMD EPYC).", "Together these used 80 vCPU-minutes."]}}